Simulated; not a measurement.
{"series": "Interstitials at interface 2, in a stack of orthorhombic Hf₀.₅Zr₀.₅O₂ between W(001) electrodes with 6.0 more O per nm², by the element", "what_changes": "the element", "about": "These values are gathered from the members' own records, and the series may have further members that aren't given here. A pair of members is compared in the methods that have both. The methods disagree on it if two put it in opposite orders, each by more than any stated margin, and it's otherwise too close to tell if one is within that margin. Signs are counted likewise. A percentage is null where the mean size is within the margin. Agreement between methods doesn't show that they're right.", "quantities": [{"quantity": "the formation energy at the electrode's Fermi level, with atoms from their elements, in eV", "methods_and_checks": ["Plane-wave PAW DFT, with waves that fade out about a cutoff of 510 eV and end at 561, a shifted 2×2×1 k-mesh and 0.2 eV of Gaussian smearing, extrapolated to none. The meta-GGA r²SCAN relaxed all the atoms, and so did the screened hybrid HSE06 for a defect that was put over 3.5 Å into the oxide. The other values, with the meta-GGA LAK's and the GGA PBEsol's, are single points on r²SCAN's structures. Each functional's last run had a search for lower electronic states, and a free spin unless a note says otherwise. A hybrid gives the oxide the widest gap of these, and is the least suited to the metal. Against 10 measured barriers for electrons, in stacks with stoichiometric interfaces, HSE06 was 1.34 eV off on average (42% of their size), mostly too low. That failed our check, as it did no better between like cases than predicting no change. Against 8 measured barriers for electrons, in stacks with oxidised interfaces, HSE06 was 0.80 eV off on average (25% of their size), mostly too low. That failed our check, as it did no better between like cases than predicting no change. A defect's shift of the barrier had the measured sign in 9 of 9 cases in HSE06, as a median over sites, though 7 of those medians were under 0.1 eV. No formation energy or size of a shift was checked. The cell is neutral, so any charge on the defect comes from the electrodes, whose Fermi level sets it. Every value is for this cell's 7.5 × 10¹³ defects per cm², with no correction to a lone defect. Inside the oxide that density favours smaller charges, lowers a positive defect's levels and raises a negative one's. No value has vibrations or temperature. "], "members": [{"member": "H, 0.9 Å from the electrode's outer plane at interface 2", "HSE06": -0.24, "LAK": -0.18, "r²SCAN": -0.18, "PBEsol": -0.27}, {"member": "O, in the electrode's outer plane at interface 2", "note": "In r²SCAN the bonding also changed over 5 Å from the defect (Hf241–O273), which is particular to this model, and the bands' shifts include that dipole.", "HSE06": -3.05, "LAK": -2.9, "r²SCAN": -3.24, "PBEsol": -3.4}], "agreement": {"margin": 0.05, "all methods": {"on_each_member's_sign": {"agree": 2, "disagree": 0}, "on_each_pair's_order": {"agree": 1, "disagree": 0}}, "LAK against HSE06": {"on_each_member's_sign": {"agree": 2, "disagree": 0}, "on_each_pair's_order": {"agree": 1, "disagree": 0}, "mean_difference": 0.105, "mean_absolute_difference_as_percent_of_the_mean_size": 6.4, "mean_absolute_difference_in_changes_between_members_as_percent_of_their_mean_size": 3.2}, "r²SCAN against HSE06": {"on_each_member's_sign": {"agree": 2, "disagree": 0}, "on_each_pair's_order": {"agree": 1, "disagree": 0}, "mean_difference": -0.065, "mean_absolute_difference_as_percent_of_the_mean_size": 7.6, "mean_absolute_difference_in_changes_between_members_as_percent_of_their_mean_size": 8.9}, "PBEsol against HSE06": {"on_each_member's_sign": {"agree": 2, "disagree": 0}, "on_each_pair's_order": {"agree": 1, "disagree": 0}, "mean_difference": -0.19, "mean_absolute_difference_as_percent_of_the_mean_size": 11.6, "mean_absolute_difference_in_changes_between_members_as_percent_of_their_mean_size": 11.4}}}, {"quantity": "the shift of the electron barrier at the nearer interface, in eV", "methods_and_checks": ["Plane-wave PAW DFT, with waves that fade out about a cutoff of 510 eV and end at 561, a shifted 2×2×1 k-mesh and 0.2 eV of Gaussian smearing, extrapolated to none. The meta-GGA r²SCAN relaxed all the atoms, and so did the screened hybrid HSE06 for a defect that was put over 3.5 Å into the oxide. The other values, with the meta-GGA LAK's and the GGA PBEsol's, are single points on r²SCAN's structures. Each functional's last run had a search for lower electronic states, and a free spin unless a note says otherwise. A hybrid gives the oxide the widest gap of these, and is the least suited to the metal. Against 10 measured barriers for electrons, in stacks with stoichiometric interfaces, HSE06 was 1.34 eV off on average (42% of their size), mostly too low. That failed our check, as it did no better between like cases than predicting no change. Against 8 measured barriers for electrons, in stacks with oxidised interfaces, HSE06 was 0.80 eV off on average (25% of their size), mostly too low. That failed our check, as it did no better between like cases than predicting no change. A defect's shift of the barrier had the measured sign in 9 of 9 cases in HSE06, as a median over sites, though 7 of those medians were under 0.1 eV. No formation energy or size of a shift was checked. The cell is neutral, so any charge on the defect comes from the electrodes, whose Fermi level sets it. Every value is for this cell's 7.5 × 10¹³ defects per cm², with no correction to a lone defect. Inside the oxide that density favours smaller charges, lowers a positive defect's levels and raises a negative one's. No value has vibrations or temperature. "], "members": [{"member": "H, 0.9 Å from the electrode's outer plane at interface 2", "HSE06": 0.11, "LAK": 0.11, "r²SCAN": 0.1, "PBEsol": 0.08}, {"member": "O, in the electrode's outer plane at interface 2", "note": "In r²SCAN the bonding also changed over 5 Å from the defect (Hf241–O273), which is particular to this model, and the bands' shifts include that dipole.", "HSE06": -0.07, "LAK": -0.07, "r²SCAN": -0.06, "PBEsol": -0.04}], "agreement": {"margin": 0.02, "all methods": {"on_each_member's_sign": {"agree": 2, "disagree": 0}, "on_each_pair's_order": {"agree": 1, "disagree": 0}}, "LAK against HSE06": {"on_each_member's_sign": {"agree": 2, "disagree": 0}, "on_each_pair's_order": {"agree": 1, "disagree": 0}, "mean_difference": 0.0, "mean_absolute_difference_as_percent_of_the_mean_size": 0.0, "mean_absolute_difference_in_changes_between_members_as_percent_of_their_mean_size": 0.0}, "r²SCAN against HSE06": {"on_each_member's_sign": {"agree": 2, "disagree": 0}, "on_each_pair's_order": {"agree": 1, "disagree": 0}, "mean_difference": 0.0, "mean_absolute_difference_as_percent_of_the_mean_size": 11.1, "mean_absolute_difference_in_changes_between_members_as_percent_of_their_mean_size": 11.1}, "PBEsol against HSE06": {"on_each_member's_sign": {"agree": 2, "disagree": 0}, "on_each_pair's_order": {"agree": 1, "disagree": 0}, "mean_difference": 0.0, "mean_absolute_difference_as_percent_of_the_mean_size": 33.3, "mean_absolute_difference_in_changes_between_members_as_percent_of_their_mean_size": 33.3}}}]}